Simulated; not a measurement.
{"formula": "Cs2Tl3InBr6", "space_group": "C2/m", "property": "spin–orbit splittings at the band edges", "method": {"name": "r²SCAN with spin–orbit coupling", "program": "dft", "known_error": "In our tests on 11 semiconductors with no atom heavier than tellurium, r²SCAN's split-off energies were typically 5% under the measured ones (in Carrier and Wei, arXiv:cond-mat/0403409), while its gaps are usually too narrow, and its spin splittings have had only one test against measurement (Sakano et al., arXiv:1205.3005)."}, "notes": ["The bands, and so the gap, were made self-consistent with spin–orbit coupling, with no atom moved.", "The crystal has an inversion, which with time reversal keeps every level twofold, so no band's spins are split.", "Coordinates of k are in the reciprocal axes of the conventional cell.", "The remaining notes are on the crystal's structure and ground state.", "Without spin–orbit coupling, the gap in r²SCAN+rVV10 of a halide of Tl or Pb is typically about 10% too narrow.", "With spin–orbit coupling a gap in r²SCAN+rVV10 is usually too narrow, so it needn't be nearer the real one than the gap without."], "structure": {"cell": {"a": 20.833, "b": 4.809, "c": 9.622, "beta": 102.33}, "sites": [["Cs", "4i", 0.3355, 0, 0.1809], ["Tl", "2a", 0, 0, 0], ["Tl", "4i", 0.3314, 0, 0.6735], ["In", "2c", 0, 0, 0.5], ["Br", "4i", 0.1607, 0, 0.0858], ["Br", "4i", 0.1612, 0, 0.5519], ["Br", "4i", 0.4915, 0, 0.7443]], "relaxed_in": "r²SCAN+rVV10", "starting_structure": "a calculated one from the Alexandria database"}, "values": {"r²SCAN_gap_without_the_coupling_eV": 2.72, "r²SCAN_gap_with_the_coupling_eV": 2.57, "valence_top_at": "near k = (0, 0.5, 0)", "conduction_bottom_at": "Γ", "valence_spin_splitting_meV": 0, "valence_spin_splitting_coefficient_α_eV_Å": 0, "conduction_spin_splitting_meV": 0, "conduction_spin_splitting_coefficient_α_eV_Å": 0}, "ground_state": {"method": "r²SCAN+rVV10", "program": "dft", "energy_above_hull_meV_per_atom": 62, "magnetic_order": "none"}, "notes_on_the_results": {"notes": ["Without the coupling, neither edge is a threefold level that lies clear of the other bands, so no split-off energy is given."]}, "run_times": {"this_property": ["r²SCAN single point, 2 runs (12 atoms): 8 s (25 k-points) and 21 s (96 k-points) on 4 vCPUs (Intel Xeon).", "r²SCAN single point with band energies, 2 runs (12 atoms, 25 k-points): 12 s (bands at 75 k-points) and 15 s (bands at 59 k-points) on 16 vCPUs (Intel Xeon).", "r²SCAN+SOC single point with band energies (12 atoms, 25 k-points, with a search for the band edges over many further k-points): 19 s on 16 vCPUs (Intel Xeon).", "Together these used 14 vCPU-minutes."]}}